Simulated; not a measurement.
{"formula": "BaHoAgSe2S", "space_group": "Cmcm", "property": "band gap", "method": {"name": "HSE06, without phonons or spin–orbit coupling", "program": "our DFT code", "known_error": "In our tests on 80 compounds of Cu or Ag, HSE06 missed the measured gap by 0.35 eV on average, and was usually too narrow."}, "notes": ["Real 4f levels can lie within the gap, and absorb light below it.", "Coordinates of k are in the reciprocal axes of the conventional cell.", "The remaining notes are on the crystal's structure and ground state.", "Ho is calculated as trivalent, with its 4f electrons held in the core, so their moment and levels are left out. Its PAW file is pslibrary's, regenerated with an added f projector that was set by agreement with VASP."], "structure": {"cell": {"a": 4.199, "b": 13.936, "c": 10.387}, "sites": [["Ag", "4c", 0, 0.4715, 0.25], ["Ba", "4c", 0, 0.7416, 0.25], ["Ho", "4a", 0, 0, 0], ["Se", "8f", 0, 0.3618, 0.0477], ["S", "4c", 0, 0.0731, 0.25]], "relaxed_in": "r²SCAN+rVV10", "starting_structure": "a calculated one from the Open Quantum Materials Database"}, "values": {"band_gap_eV": 2.12, "gap_type": "indirect", "valence_top_at": "Γ", "conduction_bottom_at": "zone-boundary point k = (0, 1, 0)", "least_direct_gap_eV": 2.57, "least_direct_gap_at": "zone-boundary point k = (0, 1, 0)"}, "ground_state": {"method": "r²SCAN+rVV10", "program": "our DFT code", "energy_above_hull_meV_per_atom": 0, "band_gap_eV": 1.63, "magnetic_order_without_4f_moments": "none"}, "run_times": {"this_property": ["Our DFT code, HSE06 single point (12 atoms, 48 k-points): 2.1 min on 16 vCPUs (Intel Xeon)."]}}